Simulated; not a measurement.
{"formula": "Al4SbAs3", "space_group": "P-43m", "property": "point defect", "of": {"defect": "Si on Al's site"}, "method": {"name": "HSE06 supercell at one k-point, with the atoms held where r²SCAN+rVV10 left them after a search in PBEsol, and corrected for its size", "program": "VASP 6.6.1, with our DFT code for the band gap and the permittivities, and pydefect 0.10.1 for the correction", "known_error": "Twenty donors' levels were 0.13 eV from measured ones on average, but the eight deeper than 0.1 eV were 0.3 off and the worst 1.2."}, "notes": ["Charges from +1 to −1 were calculated, in a supercell of 48 atoms whose images lie 10.0 Å apart. There, at one mean-value k-point, away from Γ, VASP relaxed ten defect structures with PBEsol, and then, with r²SCAN+rVV10, the best at each charge that the defect held. A relaxation stops, often at its first step in the second functional, once it is predicted to gain under 4 meV more in the first or 8 meV in the second, and that gain is counted. One that runs out of steps may have up to 50 meV left. The size correction (after Kumagai and Oba) uses a static permittivity of 10.7.", "A DX centre isn't ruled out, since the search has missed that deep state of charge −1 in other such donors. Only the nearest neighbours are listed, so longer bonds may be left out.", "A shallow level's depth isn't the hybrid's own, since the model takes its mass and permittivity from the study in r²SCAN.", "The remaining notes are on the crystal's structure and ground state.", "Without spin–orbit coupling, a narrow gap in r²SCAN+rVV10 of a compound of Sb, Te, Hg or Tl can be too wide as well as too narrow.", "With spin–orbit coupling a gap in r²SCAN+rVV10 is usually too narrow, so it needn't be nearer the real one than the gap without."], "structure": {"cell": {"a": 5.79}, "sites": [["Al", "4e", 0.2591, 0.2591, 0.2591], ["Sb", "1a", 0, 0, 0], ["As", "3c", 0, 0.5, 0.5]], "relaxed_in": "r²SCAN+rVV10", "starting_structure": "an ordered model of a disordered alloy, made by putting other elements into a structure from the Materials Project or the Crystallography Open Database and relaxing it with the learned potential PET-OMat"}, "values": {"host_band_gap_eV": 1.36, "stable_charges": [1, 0], "transition_levels": [{"charges": "+1/0", "above_valence_band_eV": 1.33, "below_conduction_band_eV": 0.03, "kind": "shallow donor"}]}, "ground_state": {"method": "r²SCAN+rVV10", "program": "our DFT code", "energy_above_hull_meV_per_atom": 30, "magnetic_order": "none"}, "repeats": [{"of": "the study of a defect in HSE06", "report": ["Our DFT code repeated one HSE06 run for each charge that counts, on the structure that was picked from VASP's runs, with its own PAW files. Counting from the valence-band top, it has (+1/0) shallow, about 0.027 eV from the conduction-band bottom by a hydrogen-like model (shallow, about 0.027 eV from the conduction-band bottom by a hydrogen-like model). VASP's values are in brackets. Any hydrogen-like estimate comes from our DFT code's own mass. The gap, the step from the supercell's k-point to the true valence-band top and the permittivity weren't repeated. Our DFT code's orbitals weren't examined, so VASP's runs decide which states count. A shallow level is a hydrogen-like estimate, and the search for a deeper state wasn't repeated.", "VASP finds no acceptor level, and the states that our DFT code repeated give none."], "run_times": {"this_calculation": ["Our DFT code, HSE06 single point, 3 runs (48 atoms, 1 k-point): from 37 s to 82 s (spin-polarised) on 16 vCPUs (AMD EPYC), summing to 2.7 min.", "pydefect, finite-size charge corrections: 2 s on 4 vCPUs (Intel Xeon).", "Our DFT code, r²SCAN+rVV10 single point with band energies (8 atoms, 5×5×5 k-mesh, bands at 26 k-points): 10 s on 4 vCPUs (AMD EPYC).", "Together these used 43 vCPU-minutes."]}}], "notes_on_the_results": {"notes": ["VASP then ran HSE06 on two of the defect's structures and on the perfect cell, with the atoms held. Those are the states that were stable in r²SCAN or might become so, and the hybrid hasn't tested any other charge. The valence-band top is the perfect cell's highest level, moved by r²SCAN's step from its k-point to the true top, and the gap of 1.4 eV is HSE06's by our DFT code. These values leave out spin–orbit coupling, which narrows the ground state's gap by 0.14 eV.", "As the Fermi level rises through the gap, the defect's charge goes from +1 to 0. (+1/0) is shallow: no deeper state of its electron was found, and a hydrogen-like model with a calculated band mass of 0.22 free-electron masses binds it by roughly 0.027 eV. No negative state was found to be stable in the gap.", "Counting from the valence-band top, the study from r²SCAN+rVV10's energies, in the same gap, has (+1/0) shallow, about 0.027 eV from the conduction-band bottom by a hydrogen-like model.", "At a charge of +1, it has 3 As at 2.41 Å and 1 Sb at 2.55 Å, where Al had 3 As at 2.48 Å and 1 Sb at 2.60 Å."]}, "run_times": {"this_property": ["Our DFT code, r²SCAN single point, 2 runs (8 atoms): 7 s (54 k-points) and 8 s (256 k-points) on 4 vCPUs (AMD EPYC).", "Our DFT code, r²SCAN single point with band energies, 3 runs (8 atoms): from 5 s (54 k-points, bands at 2 k-points) to 8 s (54 k-points, bands at 19 k-points) on 4 vCPUs (AMD EPYC), summing to 19 s.", "Our DFT code, HSE06 single point with band energies (8 atoms, 5×5×5 k-mesh, bands at 1 k-point): 29 s on 16 vCPUs (AMD EPYC).", "Our DFT code, r²SCAN DFPT Γ-point phonons, permittivity and Born charges with their ground state (8 atoms, 108 k-points, 500-point k-mesh for the density and further k-points of its own for the field's response): 20 s on 16 vCPUs (AMD EPYC).", "pydefect, finite-size charge corrections, 10 runs: 2 to 3 s each on 4 vCPUs (Intel Xeon), summing to 23 s.", "Its runs, timed or not, include those on the perfect crystal, and the semilocal search for the defect's structures."]}}